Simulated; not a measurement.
{"material": "amorphous Ni₅₁Ta₄₉", "family": "amorphous metals", "design": {"base": "Ni", "second": "Ta", "second_percent": 49, "third": null, "third_percent": 0, "fourth": null, "fourth_percent": 0}, "nominal_atomic_percent": {"Ni": 51.0, "Ta": 49.0}, "method": "One cell of this glass, which learned potentials quenched from the melt and DFT then relaxed. One cell's values scatter about the glass's. So fast a quench leaves more disorder than a real glass has, and the composition may really crystallise or unmix. VASP then calculated the cells in r²SCAN at one k-point, without spin. A cell counts as relaxed if no force is over 0.15 eV/Å. For the moduli, our DFT code relaxed the atoms of this cell further, to a tolerance of 0.01 eV/Å, in r²SCAN at one k-point, at VASP's volume and with spin treated as in VASP. No atom moved by more than 0.03 Å. Our DFT code then relaxed the atoms again under each of six strains, at ±1%. A cell gives no moduli if an atom then moves by over 0.15 Å. One k-point is coarse for a metal, so a finer mesh could move the moduli either way. The moduli are Voigt's averages, an upper bound. Neighbours are counted within the mean of their solid-angle shells, and their means are over the atoms. The mean bond length averages each kind of bond's median. The formation energy is from the elements' crystals and molecules, whose runs had their own cutoff and k-meshes, with no correction.", "check_against_measurements": {"summary": "Against measurements on amorphous metals, this method's mean error, and its root-mean-square error in a change, were: density 3% high and 9% (31 cases); Young's modulus 9% low and 17% (58 cases, and 2 with no value). Over amorphous materials of all sorts, they were 1% high and 2% for 50 bond lengths, and 1% high and 13% for 53 coordination numbers. No formation energy or thermal conductivity was compared. Magnetisations were compared almost only for alloys rich in Fe, Co and Ni. The spins start parallel, so a dilute alloy can keep a moment here and really be no ferromagnet, as Co₄₅Y₅₅ did, with 0.12 T. Moduli for which DFT relaxed the atoms under strain, as here, weren't compared with measurements. In those that were, a learned potential proposed how the atoms shift, which relaxes them less fully, and so gives stiffer values. So this record's method is probably further below measured moduli, on average, than that comparison shows.", "properties": {"density": {"bar": "missed, with an error in a change of 9%, against a bar of 5.5% and 80% for predicting no change", "least_change_taken_as_resolved": "10%"}, "Young's modulus": {"bar": "unchecked", "least_change_taken_as_resolved": "22%"}}}, "atoms_in_the_cell": {"Ni": 50, "Ta": 48}, "density_g_per_cm3": 13.815, "youngs_modulus_gpa": 148.586, "mean_coordination": 12.245, "mean_bond_length_angstrom": 2.726, "formation_energy_ev_per_atom": -0.118, "bulk_modulus_gpa": 216.518, "shear_modulus_gpa": 53.617, "failures": [], "structure_from_the_learned_potential": {"cubic_cell_side_angstrom": 11.198, "positions_angstrom": {"Ni": [[0.863, 3.099, 6.605], [7.624, 1.965, 3.508], [3.147, 3.307, 7.257], [10.817, 8.116, 5.311], [6.328, 5.078, 10.534], [9.672, 2.549, 5.798], [10.157, 10.929, 11.179], [4.055, 6.925, 3.387], [9.358, 1.633, 9.732], [5.373, 4.049, 6.303], [2.442, 9.655, 2.278], [6.81, 10.687, 3.527], [3.426, 2.738, 4.917], [11.097, 1.557, 8.157], [9.022, 9.427, 6.598], [4.598, 10.927, 2.111], [3.431, 0.042, 9.0], [6.961, 3.835, 8.191], [8.566, 0.01, 2.008], [7.468, 3.801, 1.562], [8.659, 3.984, 10.391], [4.492, 1.636, 10.46], [5.08, 3.569, 0.838], [0.627, 9.218, 0.491], [4.452, 10.502, 6.663], [2.865, 2.946, 0.452], [0.516, 1.521, 11.159], [6.665, 9.937, 1.34], [7.131, 2.489, 5.907], [5.998, 10.867, 8.467], [8.323, 7.423, 5.353], [10.94, 6.94, 0.804], [11.048, 3.424, 10.006], [4.789, 8.58, 8.776], [8.209, 0.412, 5.291], [1.462, 4.085, 4.256], [3.979, 2.173, 2.538], [10.294, 4.384, 0.934], [0.615, 5.41, 2.485], [7.582, 5.565, 3.372], [1.351, 7.178, 6.751], [0.081, 9.148, 7.601], [4.639, 8.463, 1.376], [10.421, 5.765, 9.878], [0.328, 8.591, 2.877], [3.174, 6.618, 8.179], [9.887, 1.227, 3.656], [2.878, 9.229, 10.712], [9.657, 10.626, 8.663], [2.823, 0.446, 3.666]], "Ta": [[3.217, 4.638, 2.521], [8.504, 6.118, 0.845], [4.228, 4.101, 9.463], [1.251, 5.032, 8.202], [6.803, 2.388, 10.184], [1.618, 9.791, 5.02], [2.478, 9.216, 7.958], [9.284, 8.901, 1.371], [9.281, 2.06, 0.984], [2.671, 0.454, 0.748], [10.013, 6.97, 7.45], [5.86, 6.565, 4.951], [1.53, 4.97, 11.14], [10.937, 5.162, 5.565], [6.249, 1.387, 1.559], [0.197, 11.071, 2.262], [6.771, 7.919, 10.92], [8.05, 6.055, 9.074], [5.806, 3.747, 3.763], [9.499, 3.803, 3.441], [2.103, 2.257, 9.27], [9.812, 6.769, 3.357], [9.325, 9.693, 4.046], [1.137, 7.495, 9.787], [3.925, 7.981, 6.172], [0.881, 2.811, 2.051], [8.004, 0.979, 7.671], [3.994, 6.709, 10.482], [7.836, 10.827, 10.53], [7.987, 4.906, 5.973], [5.061, 10.312, 10.734], [4.407, 9.358, 3.902], [5.24, 0.996, 4.712], [5.627, 5.927, 1.641], [0.841, 10.695, 9.565], [7.082, 8.077, 2.887], [2.269, 7.347, 1.392], [2.413, 0.799, 6.687], [9.61, 8.389, 9.931], [5.603, 6.185, 7.832], [10.656, 0.096, 6.277], [1.736, 6.971, 4.224], [7.298, 8.707, 8.282], [3.269, 5.223, 5.748], [5.105, 1.864, 7.68], [0.907, 1.706, 4.538], [9.705, 3.838, 7.979], [6.619, 9.469, 5.679]]}}, "structure_relaxed_by_dft": {"cubic_cell_side_angstrom": 11.178, "positions_angstrom": {"Ni": [[1.105, 3.13, 6.554], [7.656, 1.98, 3.476], [3.35, 3.2, 7.375], [10.696, 8.019, 5.289], [6.248, 5.077, 10.637], [9.794, 2.52, 5.833], [10.171, 10.953, 0.013], [4.064, 7.442, 3.252], [9.424, 1.683, 9.74], [5.324, 3.784, 6.115], [2.463, 9.553, 2.466], [6.771, 10.734, 3.46], [3.298, 2.703, 4.923], [11.097, 1.651, 8.055], [8.873, 9.44, 6.714], [4.588, 10.914, 2.113], [3.269, 0.109, 9.055], [6.932, 3.625, 8.032], [8.562, 0.012, 2.009], [7.452, 3.855, 1.599], [8.718, 4.001, 10.497], [4.489, 1.646, 10.568], [5.035, 3.589, 0.939], [0.718, 9.285, 0.468], [4.757, 10.435, 7.115], [2.821, 2.895, 0.542], [0.555, 1.516, 0.071], [6.604, 9.967, 1.238], [7.303, 2.566, 5.834], [6.871, 10.083, 8.507], [8.211, 7.508, 5.178], [10.903, 6.986, 0.735], [11.063, 3.464, 10.092], [4.835, 8.397, 8.743], [8.267, 0.441, 5.232], [1.412, 4.078, 4.197], [3.982, 2.208, 2.595], [10.268, 4.514, 1.044], [0.685, 5.547, 2.472], [7.524, 5.645, 3.381], [1.302, 7.174, 6.687], [11.174, 9.051, 7.657], [4.572, 8.613, 1.155], [10.327, 5.78, 9.882], [0.279, 8.507, 2.822], [3.027, 6.63, 8.224], [9.876, 1.241, 3.641], [2.909, 9.196, 10.477], [9.62, 10.629, 8.712], [2.743, 0.519, 3.638]], "Ta": [[3.248, 4.76, 2.622], [8.381, 6.178, 0.818], [4.152, 3.973, 9.673], [1.186, 4.995, 8.227], [6.842, 2.511, 10.21], [1.39, 9.744, 5.011], [2.463, 9.268, 7.819], [9.264, 8.898, 1.273], [9.281, 2.12, 1.049], [2.666, 0.3, 0.709], [9.936, 6.853, 7.41], [5.68, 6.503, 4.902], [1.555, 5.013, 11.142], [10.98, 5.157, 5.561], [6.252, 1.39, 1.566], [0.213, 11.049, 2.272], [6.707, 7.987, 10.693], [7.915, 5.865, 9.06], [5.817, 3.759, 3.668], [9.5, 3.823, 3.498], [2.018, 2.239, 9.275], [9.778, 6.735, 3.281], [9.311, 9.684, 4.03], [1.023, 7.516, 9.71], [3.988, 7.907, 6.258], [0.884, 2.881, 2.073], [8.084, 1.031, 7.627], [3.992, 6.658, 10.452], [7.86, 10.987, 10.6], [7.932, 5.063, 6.05], [5.113, 10.429, 10.404], [4.273, 9.709, 4.199], [5.36, 1.157, 4.782], [5.527, 6.046, 1.692], [0.802, 10.704, 9.503], [7.008, 8.186, 2.865], [2.258, 7.405, 1.33], [2.695, 0.722, 6.541], [9.345, 8.344, 9.74], [5.326, 5.659, 7.756], [10.679, 0.025, 6.352], [1.862, 7.02, 4.228], [7.01, 7.747, 7.467], [3.132, 5.114, 5.822], [5.226, 1.638, 7.889], [0.839, 1.704, 4.566], [9.697, 3.826, 7.981], [6.634, 9.654, 5.676]]}}, "run_times": ["tight r²SCAN relaxation in our DFT code, 6 runs (98 to 102 atoms): 51 to 148 s each on 16 vCPUs (AMD EPYC).", "r²SCAN relaxations in our DFT code at a strain of each sign, 31 runs (98 to 102 atoms): 93 to 275 s each on 16 vCPUs (AMD EPYC, Intel Xeon)."]}